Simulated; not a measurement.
{"formula": "Ag4SeF2", "space_group": "Fdd2", "property": "plasma frequency and Fermi velocity", "method": {"name": "r²SCAN", "program": "The DFT code and BoltzTraP2 26.3.1", "known_error": "In our tests on 28 metals, its plasma frequencies missed the measured ones by 13% in the median and were mostly too high, most of all in the magnets Fe and FeSn, at 1.7 and 2.6 times the measured."}, "notes": ["The remaining notes are on the crystal's structure and ground state.", "r²SCAN puts Cu's and Ag's filled d levels too high, so such a compound's gap is typically 0.6 to 1.1 eV too narrow, and can close."], "caution": "Some of these results are doubtful; see the notes after them.", "structure": {"cell": {"a": 9.685, "b": 13.895, "c": 7.446}, "sites": [["Ag", "16b", 0.0835, 0.0901, 0], ["Ag", "16b", 0.1172, 0.1652, 0.6313], ["Se", "8a", 0, 0, 0.7146], ["F", "16b", 0.1121, 0.0766, 0.3107]], "relaxed_in": "r²SCAN", "starting_structure": "a calculated one from the Alexandria database"}, "values": {"plasma_frequency_eV": null, "rms_fermi_velocity_1e5_m_per_s": null, "resistivity_times_mean_free_path_1e-16_ohm_m2": null}, "ground_state": {"method": "r²SCAN", "program": "dft", "energy_above_hull_meV_per_atom": 16, "magnetic_order": "none"}, "notes_on_the_results": {"notes": ["BoltzTraP2 interpolated the bands from 7252 irreducible k-points. The sums over the Fermi surface are at 300 K, without spin–orbit coupling. The plasma frequency is Drude's, unscreened. All electrons are taken to have one mean free path λ, which isn't calculated. Correlations that make electrons heavier are left out. The figures below failed a check, so they are only a guide, and aren't given as values.", "The plasma frequency is 0.32 eV along b, 0.15 along c and 0.14 along a, with a root mean square of 0.22. The root-mean-square velocity is 2.46 × 10⁵ m/s. On their own k-mesh, these sums have 0.005 states per eV and atom at the Fermi level.", "The resistivity times λ is 1500 × 10⁻¹⁶ Ω m² along b, 5400 along a and 5400 along c, with a harmonic mean of 2900. A product of over 999 isn't given as a value, since it is only rough, and the k-mesh's noise can make it far too low.", "With under 0.02 states per eV and atom at the Fermi level the sums are unsure, since the k-meshes may miss or misjudge such small pockets of carriers. The valence and conduction bands overlap by next to nothing, if at all, so the number of carriers depends strongly on the temperature.", "A plasma frequency under 0.2 eV may be mostly the k-mesh's noise."]}, "run_times": {"this_property": ["r²SCAN single point with band energies, 22 runs (14 atoms, 189 k-points): from 23 s (bands at 65 k-points) to 1.9 min (bands at 907 k-points) on 16 vCPUs (AMD EPYC), summing to 28 min.", "BoltzTraP2, band interpolation and Boltzmann transport, 5 runs (14 atoms, 3 bands): from 2 s (65 irreducible k-points) to 37 s (2,735 irreducible k-points) on 4 vCPUs (AMD EPYC), summing to 48 s.", "BoltzTraP2, band interpolation and Boltzmann transport (14 atoms, 3 bands, 7,252 irreducible k-points): 3.0 min on 32 vCPUs (AMD EPYC).", "Together these used 9.0 vCPU-hours."]}}